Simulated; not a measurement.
{"formula": "FeNb2O6", "space_group": "P4_2/mnm", "property": "magnetic ground state among collinear orders", "method": {"name": "r²SCAN+U (U = 2.5 eV on Fe)", "program": "dft", "known_error": "On oxides and halides with a U in our tests, it told rightly whether a magnet has a net moment or is an antiferromagnet in 158 of 184, missed measured ordered moments by 0.3 μB on average, and gave an order to 10 of 11 that really have none. Its competing phases and elements may have used one too. Put on one zero, their energies agreed within 0.13 meV per atom in nine of ten, but about one magnetic run in fifty ended in another state."}, "notes": ["The moments are spins alone, and a site's is that within a sphere whose radius is about 0.4 of its atom's shortest bond.", "In our tests on oxides, the gap in r²SCAN with a U missed measured ones by 0.5 eV on average, and was about as often too wide as too narrow."], "caution": "Some of these results are doubtful; see the notes after them.", "values": {"magnetic_order": "antiferromagnetic", "kind_of_order_is_decided_in_this_method": true, "net_moment_μB_per_formula_unit": 0.0, "site_moments_μB": {"Fe": [3.49, -3.49]}, "list_of_orders": [{"order": "the ground state's order (spins opposed in half of the Fe–Fe pairs at 4.78 Å and half at 5.70 Å)", "energy_meV_per_magnetic_atom": -2.9}, {"order": "parallel spins", "energy_meV_per_magnetic_atom": 0}, {"order": "spins opposed in none of the Fe–Fe pairs at 4.78 Å and half at 5.70 Å", "energy_meV_per_magnetic_atom": 1.1}, {"order": "spins opposed in all of the Fe–Fe pairs at 4.78 Å and half at 5.70 Å", "energy_meV_per_magnetic_atom": 1.6}]}, "structure": {"cell": {"a": 4.776, "c": 9.175}, "sites": [["Fe", "2a", 0, 0, 0], ["Nb", "4e", 0, 0, 0.3305], ["O", "4f", 0.311, 0.311, 0], ["O", "8j", 0.2934, 0.2934, 0.3209]], "relaxed_in": "r²SCAN+U (U = 2.5 eV on Fe)", "starting_structure": "a guess, made by putting other elements into another crystal's structure, and relaxing or resizing it with learned potentials"}, "ground_state": {"method": "r²SCAN+U", "program": "dft", "energy_above_hull_meV_per_atom": 24}, "notes_on_the_results": {"notes": ["By their coarse meshes of k-points, the list's energies can be several meV off.", "The crystal lies 24 meV per atom above another structure of this formula, a measured one (COD 1008356) in space group Pbcn.", "Spins are opposed in half of the Fe–Fe pairs at 4.78 Å and in half at 5.70 Å. The spins form (100) layers 2.4 Å apart, two up and two down.", "This is the lowest state found from six collinear starts. The list's distances and energies, per Fe, are from rougher runs with fewer k-points, on the structure relaxed from parallel spins. With the full k-points, and relaxed only where that promised a gain, this state lies 2.9 meV per Fe below parallel spins. Relaxing this order promised next to no gain, so its structure is the one to which the parallel start relaxed. The list leaves out further states, from +2.3 up.", "The electrons with a U may settle in several states, and this is the lowest that a search found in this cell."]}}